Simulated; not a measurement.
{"formula": "ErNiSi3", "space_group": "Cmmm", "property": "Seebeck coefficient against doping and temperature", "of": {"carriers": "electrons"}, "method": {"name": "Boltzmann equation at a constant relaxation time, on HSE06's bands without spin–orbit coupling, as our own script fitted them to its levels and r²SCAN's", "program": "Our DFT code and BoltzTraP2 26.3.1", "known_error": "In our tests on five undoped semimetals at 300 K, it had the wrong sign in two, and missed the measured coefficients by 8 to 79 μV/K, while it gave another, Fe₂VAl, a false gap of about 1 eV. In later tests with our DFT code on ScAs and WSi₂, whose bands overlap by over 1 eV, it had the right signs, and missed their small coefficients by up to 7 μV/K. Our only test on a doped crystal whose bands overlap by over 0.1 eV in r²SCAN was Cu₃SbSe₄, which is really a semiconductor, and there it missed measured coefficients by up to 370 μV/K. Those tests were with spin–orbit coupling."}, "notes": ["Each mass is that of one parabolic band with as many electrons and the same conductivity or Seebeck coefficient. Those are of the electrons alone, and count the undoped crystal's own among them. The Seebeck mass is null where no such band was found.", "The values without an axis are for grains of all orientations side by side.", "While one sign of carrier conducts, the coefficient depends on how the relaxation time changes with energy, and not on its length. The second set of values has scattering in proportion to the density of states, which in doped crystals missed measurements by more, nearly always falling short, and sometimes had the wrong sign. Among undoped semimetals it had the measured sign in CoSi, NbP, NbAs, TaAs and ScAs, but on r²SCAN's bands not in Fe₂VAl.", "Doping only moves the Fermi level in the static crystal's bands, which is crude at 10²¹ per cm³. Phonon drag and polarons are left out, and whether the crystal can be so doped or so heated isn't calculated.", "The remaining notes are on the crystal's structure and ground state.", "Er is calculated as trivalent, with its 4f electrons held in the core, so their moment and levels are left out. Its PAW file is pslibrary's, regenerated with an added f projector that was set by agreement with VASP."], "caution": "Some of these results are doubtful; see the notes after them.", "structure": {"cell": {"a": 3.899, "b": 20.847, "c": 3.918}, "sites": [["Er", "4i", 0, 0.1688, 0], ["Ni", "4j", 0, 0.3894, 0.5], ["Si", "4i", 0, 0.4436, 0], ["Si", "4j", 0, 0.0565, 0.5], ["Si", "4j", 0, 0.2822, 0.5]], "relaxed_in": "r²SCAN", "starting_structure": "a measured one from the Crystallography Open Database"}, "values": {"seebeck_coefficient_microvolt_per_K": null}, "ground_state": {"method": "r²SCAN", "program": "our DFT code", "energy_above_hull_meV_per_atom": 0, "magnetic_order_without_4f_moments": "none"}, "notes_on_the_results": {"notes": ["The interpolation misses further points by about 16 meV, which is more than our check allows. So the figures are only a guide, and aren't counted as this crystal's values.", "The bands are r²SCAN's, corrected by a fit to HSE06's own levels at 90 k-points. Near the edges the fit misses a point that is left out of it by about 14 meV, on average.", "The bands have an overlap of 3.09 eV, against an overlap of 2.44 eV in r²SCAN. A narrow gap or an overlap can change much with the method, and these results with it. The 4f electrons of Er are held in the core. That leaves out their moments, which would scatter the carriers, and their levels, which may lie in the gap and trap them.", "Within 0.3 eV of their bottom, the conduction bands have minima at the zone-boundary point k = (0.5, 0.5, 0.5) (one valley). Here k is in the reciprocal axes of the conventional cell. Valleys with a barrier of under 15 meV between them count as one.", "These bands leave out spin–orbit coupling, which our DFT code can't give with the PAW files that we made to hold 4f in the core. It would change the coefficient wherever it splits or moves a band's edge. In VASP's r²SCAN, the bands have an overlap of 2.44 eV with it, and an overlap of 2.30 eV without.", "BoltzTraP2 interpolated the bands from 840 k-points that symmetry leaves distinct, and misses further points in and around the overlap by about 16 meV.", "If the real crystal has a gap, even HSE06 may leave it too narrow or closed, since the structure was relaxed without one, which can move the bonds that set it.", "The undoped crystal's own electrons and holes change the coefficient by 10 μV/K or more up to 10²¹ per cm³ at 300 K, up to 10²¹ at 600 K and up to 10²¹ at 900 K, and the second set's often at heavier doping and lower temperature too. Those values, of which some even have their sign reversed, hang on the overlap, and on giving electrons and holes the same relaxation time.", "The undoped values hang on the overlap, and the coefficient above all on the assumption that electrons and holes have the same relaxation time. At 600 and 900 K the two sets disagree even in its sign, so the bands alone don't settle it.", "No doping that was calculated gives the coefficient the carriers' own sign, so they have no power factor."]}, "run_times": {"this_property": ["Our DFT code, r²SCAN single point with band energies, 6 runs (10 atoms, 432 k-points): from 9 s (bands at 139 k-points) to 12 s (bands at 261 k-points) on 16 vCPUs (AMD EPYC), summing to 61 s.", "Our DFT code, r²SCAN single point with band energies, 3 runs (10 atoms, 432 k-points): from 12 s (bands at 7 k-points) to 17 s (bands at 38 k-points) on 4 vCPUs (AMD EPYC), summing to 44 s.", "Gaussian-process model of a hybrid's correction to the bands, 4 runs: 1 to 2 s each on 4 vCPUs (AMD EPYC), summing to 6 s.", "Our DFT code, HSE06 single point with band energies, 3 runs (10 atoms, 72 k-points, light settings): from 3.0 min (bands at 20 k-points) to 4.4 min (bands at 28 k-points) on 16 vCPUs, summing to 11 min.", "BoltzTraP2, band interpolation and Boltzmann transport (10 atoms, 20 bands, 840 irreducible k-points): 40 s on 4 vCPUs (AMD EPYC).", "BoltzTraP2, band interpolation and search for valleys (10 atoms, 20 bands, 840 irreducible k-points): 27 s on 4 vCPUs (AMD EPYC).", "Together these used 3.3 vCPU-hours."]}}